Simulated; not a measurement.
{"formula": "AgMnF4", "space_group": "I4_1md", "property": "magnetic ordering temperature, exchange couplings and magnons", "method": {"name": "r²SCAN+U (U = 1.7 eV on Mn) fit to collinear orders' energies, with a classical Monte Carlo", "program": "The DFT code and UppASD 6.0.2", "known_error": "On oxides and fluorides with a U it was mostly too low, and came within a quarter of the measured ordering temperature for 7 of 9 in our first test but only 1 of 11 in a second, where it gave 0.1 to 2 times the measured one, and it was far too high for a ferromagnetic iodide."}, "notes": ["The couplings are from the energies of collinear orders, with the relaxed crystal held. 13 runs were made, in cells of up to 24 atoms. The k-meshes have 30 to 64 points.", "The magnons are from linear spin-wave theory without anisotropy.", "The Curie–Weiss temperature is much rougher than an ordering temperature, and can have the wrong sign where couplings compete.", "A coupling's neighbours are the number of such pairs that an atom of its first site has, on average.", "With the same couplings, quantum spins S would have mean-field and Curie–Weiss temperatures (S + 1)/S times as large as these classical ones.", "With a U the couplings and magnons may still be too strong. Classical spins order too low, which can hide that in the temperature.", "The remaining notes are on the crystal's structure and ground state.", "In our tests on five chlorides and bromides, the gap in r²SCAN with a U was up to 1.5 eV too narrow. We have tested no fluoride, whose gap may be several eV too narrow.", "r²SCAN+U can choose the wrong magnetic order, or give one to a crystal that really has none."], "values": {"curie_temperature_K": 39, "mean_field_temperature_K": 59, "curie_weiss_temperature_K": 59, "model_keeps_the_order": true, "magnon_bandwidth_meV": 15, "spin_wave_stiffness_meV_Å2": 21, "exchange_stiffness_pJ_per_m": 0.38, "mean_spins_with_what_they_induce_μB": {"Mn": 4.0}, "chief_couplings": [{"pair": "Mn–Mn", "distance_Å": 3.92, "neighbours": 4, "J_meV": 3.62}, {"pair": "Mn–Mn", "distance_Å": 6.06, "neighbours": 8, "J_meV": 0.06}, {"pair": "Mn–Mn", "distance_Å": 6.28, "neighbours": 4, "J_meV": 0.25}, {"pair": "Mn–Mn", "distance_Å": 6.93, "neighbours": 2, "J_meV": -0.03}, {"pair": "Mn–Mn", "distance_Å": 7.03, "neighbours": 2, "J_meV": -0.3}]}, "structure": {"cell": {"a": 7.031, "c": 6.934}, "sites": [["Ag", "4a", 0, 0, 0], ["Mn", "4a", 0, 0, 0.5019], ["F", "8b", 0, 0.317, 0.5524], ["F", "8b", 0, 0.3175, 0.9414]], "relaxed_in": "r²SCAN+U (U = 1.7 eV on Mn)", "starting_structure": "a calculated one from the Open Quantum Materials Database"}, "ground_state": {"method": "r²SCAN+U", "program": "dft", "energy_above_hull_meV_per_atom": 40, "magnetic_order": "ferromagnetic"}, "notes_on_the_results": {"notes": ["They are fitted to E = −Σ J e·e over pairs of unit vectors, so a positive J favours parallel spins. There are 6 couplings, out to 7.0 Å, which take in those of longer bonds. Of the couplings, 1 is too small to tell from none, and taken as none. The fit misses the energies by 0.01 meV per spin, where those energies span 16 meV per spin.", "All of one atom's couplings add up to: Mn +15.3 meV.", "In the model this order is stable against every small turn, so no spiral, canting or other order lies lower.", "The remaining notes are on the crystal's structure and ground state.", "The crystal lies 40 meV per atom above another structure of this formula, one from our own calculations in space group P2_1/c."]}, "run_times": {"this_property": ["r²SCAN+U single point, 11 runs (spin-polarised): from 24 s (12 atoms, 4×4×4 k-mesh) to 85 s (24 atoms, 30 k-points) on 4 vCPUs (Intel Xeon), summing to 12 min.", "r²SCAN+U single point, 2 runs (24 atoms, 32 k-points, spin-polarised): 14 to 22 s each on 16 vCPUs (Intel Xeon).", "UppASD, classical Heisenberg Monte Carlo temperature scan with the model's ground state and spin waves (2 spins and 20 couplings per cell, supercells of some thousands of spins): 20 s on 16 vCPUs (AMD EPYC).", "Together these used 62 vCPU-minutes."]}}